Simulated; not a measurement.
{"formula": "Rb3K3Te2S4", "space_group": "P-62m", "property": "electric field gradients and quadrupole couplings", "method": {"name": "r²SCAN+rVV10", "program": "dft", "known_error": "In our tests on 74 crystals, 83 quadrupole couplings of various elements lay typically 10% from the measured ones, and within 25% four times in five, though small ones can be far off."}, "notes": ["The gradients are for atoms at rest. Vzz is the tensor's principal value of largest size. A coupling is the size of eQVzz/h, for the isotope's tabulated quadrupole moment Q (Stone, IAEA, INDC(NDS)-0833, 2021).", "Spin–orbit coupling is left out, which can move the gradients at and beside Te. In our tests it moved some heavy elements' by next to nothing, and Bi's in Bi₂Se₃ by over half.", "The remaining notes are on the crystal's structure and ground state.", "Without spin–orbit coupling, a narrow gap in r²SCAN+rVV10 of a compound of Sb, Te, Hg or Tl can be too wide as well as too narrow.", "With spin–orbit coupling a gap in r²SCAN+rVV10 is usually too narrow, so it needn't be nearer the real one than the gap without."], "caution": "Some of these results are doubtful; see the notes after them.", "structure": {"cell": {"a": 8.91, "c": 6.272}, "sites": [["Rb", "3f", 0.382, 0, 0], ["K", "3g", 0.6614, 0, 0.5], ["Te", "2e", 0, 0, 0.2218], ["S", "4h", "1/3", "2/3", 0.3293]], "relaxed_in": "r²SCAN+rVV10", "starting_structure": "a calculated one from the Open Quantum Materials Database"}, "values": {"sites": {"Rb": {"Vzz_1e21_V_per_m2": 1.82, "asymmetry": 0.96, "isotope": "87Rb", "quadrupole_coupling_size_MHz": 5.87, "highest_NQR_line_MHz": 3.36}, "K": {"Vzz_1e21_V_per_m2": -1.02, "asymmetry": 0.2, "Vzz_axis": "at right angles to c", "isotope": "39K", "quadrupole_coupling_size_MHz": 1.49, "highest_NQR_line_MHz": 0.752}, "Te": {"Vzz_1e21_V_per_m2": 85.8, "asymmetry": 0.0}, "S": {"Vzz_1e21_V_per_m2": 28.6, "asymmetry": 0.0, "isotope": "33S", "quadrupole_coupling_size_MHz": 48.0, "highest_NQR_line_MHz": 24.0}}}, "ground_state": {"method": "r²SCAN+rVV10", "program": "dft", "energy_above_hull_meV_per_atom": 30, "magnetic_order": "none"}, "notes_on_the_results": {"notes": ["Where the asymmetry is near 1, Vzz's sign and axis say little."]}, "run_times": {"this_property": ["r²SCAN+rVV10 single point with electric field gradients (12 atoms, 150 k-points): 51 s on 4 vCPUs (Intel Xeon)."]}}